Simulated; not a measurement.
{"formula": "CaMoNiP2", "space_group": "I-4m2", "property": "electric field gradients and quadrupole couplings", "method": {"name": "r²SCAN", "program": "our DFT code", "known_error": "In our tests on 74 crystals, 83 quadrupole couplings of various elements lay typically 10% from the measured ones, and within 25% four times in five, though small ones can be far off."}, "notes": ["The gradients are for atoms at rest. Vzz is the tensor's principal value of largest size. A coupling is the size of eQVzz/h, for the isotope's tabulated quadrupole moment Q (Stone, IAEA, INDC(NDS)-0833, 2021).", "The gradient at Ni is less sure than the known error says. In our repeats of gradients over 0.3 × 10²¹ V/m² that passed our other checks, our DFT code's and VASP's sizes differed by over a quarter at 17 of 48 sites of Ni and 12 of 44 of Ir, against 4% of all others."], "caution": "Some of these results are doubtful; see the notes after them.", "structure": {"cell": {"a": 3.895, "c": 11.327}, "sites": [["Ca", "2a", 0, 0, 0], ["Mo", "2c", 0, 0.5, 0.25], ["Ni", "2d", 0, 0.5, 0.75], ["P", "4e", 0, 0, 0.3619]], "relaxed_in": "r²SCAN", "starting_structure": "a calculated one from the Alexandria database"}, "values": {"sites": {"Ca": {"Vzz_1e21_V_per_m2": -1.38, "asymmetry": 0.0, "Vzz_axis": "along c", "isotope": "43Ca", "quadrupole_coupling_size_MHz": 1.36, "highest_NQR_line_MHz": 0.292}, "Mo": {"Vzz_1e21_V_per_m2": 3.62, "asymmetry": 0.0, "isotope": "95Mo", "quadrupole_coupling_size_MHz": 1.93, "highest_NQR_line_MHz": 0.578}, "Ni": {"Vzz_1e21_V_per_m2": 1.93, "asymmetry": 0.0, "isotope": "61Ni", "quadrupole_coupling_size_MHz": 7.56, "highest_NQR_line_MHz": 3.78}, "P": {"Vzz_1e21_V_per_m2": -3.6, "asymmetry": 0.88}}}, "ground_state": {"method": "r²SCAN", "program": "our DFT code", "energy_above_hull_meV_per_atom": 88, "magnetic_order": "none"}, "notes_on_the_results": {"notes": ["At Mo, Ni and P, a coarser mesh of k-points may change the gradient by up to a quarter, or by 0.04 × 10²¹ V/m² where it is small.", "Where the asymmetry is near 1, Vzz's sign and axis say little."]}, "run_times": {"this_property": ["Our DFT code, r²SCAN single point with electric field gradients, 2 runs (5 atoms): 39 s (2,048 k-points) and 72 s (4,608 k-points) on 4 vCPUs (Intel Xeon)."]}}